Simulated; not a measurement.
{"formula": "BiIn2SbO8", "space_group": "Cmmm", "property": "lattice thermal conductivity", "of": {"temperature_K": 300}, "method": {"name": "the phonons' Boltzmann equation with three-phonon, four-phonon and isotope scattering, and wave-like tunnelling between branches, on forces from r²SCAN", "program": "The DFT code, phono3py 4.13 and FourPhonon 1.3, with our own scripts for the force constants", "known_error": "In our test of r²SCAN near 300 K on 44 crystals that are bonded in three dimensions, it lay typically 13% above single crystals' measured values and 50% above polycrystals', and one in ten was off by a factor of 2."}, "notes": ["Bi and Sb are ordered here on sites with like surroundings, over which a real sample may mix them at random. The conductivity is the ordered model's. Scattering by disorder is left out, so the disordered alloy's may be several times lower, above all where it mixes unlike masses.", "The conductivity is a mean over directions, for the perfect lattice as it is at 0 K, whether or not that survives to this temperature.", "The force constants were fitted to the forces in 118 randomly displaced supercells, with Born charges found by perturbation theory with r²SCAN.", "The strongest bonds set the cubic forces' share, which says little of a loosely held atom.", "The carriers' medians are weighted by the heat that each mode carries, and that of the free path needn't be the product of the other two. These medians follow whichever modes still carry the heat, so more scattering can raise them.", "Branches are counted from the lowest at each wavevector.", "The phonons' mesh has 686 wavevectors, and a listed mode's share of the heat is that of all its equivalent wavevectors together. The modes nearest Γ also stand for the longer waves that the mesh misses, so their shares, and those of the lowest frequencies, depend on the mesh.", "Tunnelling between branches is in the conductivity, and is left out of the shares of the heat and of the medians.", "The grains' walls are taken to scatter every phonon. The values by axis within one grain include tunnelling.", "An element's sites are numbered in the order in which the structure lists them.", "Wavevectors q are in the reciprocal axes of the conventional cell.", "The vibrations are calculated without spin–orbit coupling, which can shift them with such heavy atoms.", "The remaining notes are on the crystal's structure and ground state.", "The gap of an oxide of Zn, Cd, In or tetravalent Sn in r²SCAN is often half the real one."], "structure": {"cell": {"a": 6.72, "b": 6.997, "c": 6.54}, "sites": [["Bi", "2a", 0, 0, 0], ["In", "4l", 0, 0.5, 0.2563], ["Sb", "2d", 0, 0, 0.5], ["O", "4g", 0.3039, 0, 0], ["O", "4h", 0.2911, 0, 0.5], ["O", "8n", 0, 0.1865, 0.2625]], "relaxed_in": "r²SCAN", "starting_structure": "a calculated one from the Alexandria database"}, "values": {"conductivity_W_per_m_K": 19, "conductivity_by_axis_W_per_m_K": {"a": 21, "b": 12, "c": 23}, "isotopically_pure_conductivity_W_per_m_K": 19, "conductivity_in_100_nm_grains_W_per_m_K": 11, "conductivity_by_axis_within_one_100_nm_grain_W_per_m_K": {"a": 12, "b": 7.3, "c": 13}, "frequency_below_which_heat_is_carried_in_100_nm_grains_cm-1": {"50%": 104, "90%": 241}, "percent_of_heat_by_the_lowest_three_branches_in_100_nm_grains": 49, "lattice_thermal_diffusivity_mm2_per_s": 7.6, "isochoric_heat_capacity_MJ_per_m3_K": 2.49, "heat_carriers": {"median_free_path_nm": 59, "median_speed_km_per_s": 3.1, "median_lifetime_ps": 18, "percent_of_heat_capacity_that_carries_half_the_heat": 1.7}, "frequency_below_which_heat_is_carried_cm-1": {"50%": 74, "90%": 187}, "percent_of_heat_by_frequency_cm-1": {"0 to 50": 23, "50 to 100": 41, "100 to 150": 20, "150 to 200": 7, "200 to 250": 4, "250 to 300": 2, "over 300": 3}, "percent_of_heat_by_branch": {"1": 22, "2": 24, "3": 20, "4": 5, "5": 6, "6": 5, "7 to 36": 18}, "modes_that_carry_the_most_heat": [{"branch": 3, "at": "q = (0, 0, 1/7)", "equivalent_wavevectors": 2, "frequency_cm-1": 51, "speed_km_per_s": 6.9, "lifetime_ps": 77, "percent_of_heat": 2.9}, {"branch": 3, "at": "q = (1/7, 1/7, 1/7)", "equivalent_wavevectors": 8, "frequency_cm-1": 73, "speed_km_per_s": 6.0, "lifetime_ps": 30, "percent_of_heat": 2.6}, {"branch": 3, "at": "q = (1/7, 1/7, 0)", "equivalent_wavevectors": 4, "frequency_cm-1": 54, "speed_km_per_s": 6.6, "lifetime_ps": 41, "percent_of_heat": 2.3}, {"branch": 2, "at": "q = (1/7, 0, 0)", "equivalent_wavevectors": 2, "frequency_cm-1": 25, "speed_km_per_s": 3.4, "lifetime_ps": 240, "percent_of_heat": 2.2}, {"branch": 3, "at": "q = (1/7, 0, 1/7)", "equivalent_wavevectors": 4, "frequency_cm-1": 69, "speed_km_per_s": 6.5, "lifetime_ps": 35, "percent_of_heat": 1.9}, {"branch": 2, "at": "q = (0, 0, 1/7)", "equivalent_wavevectors": 2, "frequency_cm-1": 25, "speed_km_per_s": 3.5, "lifetime_ps": 200, "percent_of_heat": 1.9}, {"branch": 2, "at": "q = (1/7, 0, 1/7)", "equivalent_wavevectors": 4, "frequency_cm-1": 40, "speed_km_per_s": 3.9, "lifetime_ps": 91, "percent_of_heat": 1.8}, {"branch": 3, "at": "q = (0, 1/7, 1/7)", "equivalent_wavevectors": 4, "frequency_cm-1": 61, "speed_km_per_s": 6.0, "lifetime_ps": 37, "percent_of_heat": 1.8}], "heat_capacity_weighted_anharmonic_linewidth_percent_of_frequency": 1.1, "cubic_forces_at_classical_thermal_displacements_percent_of_harmonic": 14, "four_phonon_percent_of_heat_carrying_phonons_scattering": 8, "tunnelling_percent_of_conductivity": 2}, "ground_state": {"method": "r²SCAN", "program": "dft", "energy_above_hull_meV_per_atom": 31, "magnetic_order": "none"}, "notes_on_the_results": {"notes": ["The conductivity would be 11% higher without four-phonon scattering, and 1% higher in the relaxation-time approximation.", "Our own correction for the longest sound waves, which phono3py's mesh samples poorly, gives 12% of the conductivity.", "By the fitted force constants, the lowest optical mode at Γ is 84 cm⁻¹, with 100% of its kinetic energy on O (43% on O3 and 31% on O1); and the lowest mode of the waves that double the cell, at q = (1, 0, 1/2), is 60 cm⁻¹, moving the atoms mostly along b, with 72% of its kinetic energy on Bi and 22% on In. A mode can be low because its atoms are heavy, so these shares needn't show which atom is held most loosely.", "A separate calculation of its harmonic spectrum, by frozen waves, found no imaginary mode at its own wavevectors."]}, "run_times": {"this_property": ["Drawing of randomly displaced supercells: 1 s on 4 vCPUs (Intel Xeon).", "r²SCAN single point, 122 runs: from 13 s (60 atoms, 20 k-points) to 72 s (60 atoms, 80 k-points) on 16 vCPUs (AMD EPYC), summing to 46 min.", "r²SCAN DFPT permittivity and Born charges with their ground state (12 atoms, 256 k-points, further k-points of its own for the field's response): 80 s on 16 vCPUs (AMD EPYC).", "phono3py and FourPhonon, phonon Boltzmann transport with three-phonon scattering and randomly sampled four-phonon processes, after a fit of force constants to given forces (12 atoms, 686 three-phonon q-points): 4.0 min on 16 vCPUs (AMD EPYC).", "Together these used 14 vCPU-hours."]}}